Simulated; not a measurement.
{"formula": "C24H12Br2F8N6O2", "space_group": "P-1", "property": "orbital make-up of the electronic states", "method": {"name": "r²SCAN+rVV10, with Löwdin's projections of the states", "program": "our DFT code", "known_error": "In our tests on 61 crystals, our DFT code and VASP agreed within 0.05 eV on a centre and 1 point on a share nine times in ten, but another choice of orbitals often changes a share by 10 to 60% of itself, and typically moves a centre by 0.1 eV, or by 0.3 for an early metal's d and 0.7 for a metal's p."}, "notes": ["Our DFT code projects the states on free atoms' orbitals, made orthogonal by Löwdin's method, and our own script averages over energy, so counts and shares are approximate.", "A shell's centre is the mean energy of the middle 80% of its filled states, over all its element's atoms, and its marks are the means around their 10% and 90% points. Its count includes its share of the bonds, so a formally empty shell has one too.", "Energies are from the valence-band top, and states are counted down to −12 eV. A shell may have gaps between its marks, so its centre is a mean and needn't be a level. Weight in a distant band can pull a mark far out, and the centre too.", "The shares of the highest filled and the lowest empty state are means over any states that are degenerate with them. Those within 0.3 eV can differ, since a flatter band nearby can outweigh that state.", "The rest of the states lies in shells that aren't named, such as most elements' outer s, or in no orbital, as between the atoms.", "These states are calculated without spin–orbit coupling, which would split Br 4p.", "The remaining notes are on the crystal's structure and ground state.", "In a crystal of molecules, the gap in r²SCAN+rVV10 was typically 35 to 45% narrower than by G₀W₀ in our tests."], "caution": "Some of these results are doubtful; see the notes after them.", "values": {"filled_shells": {"C 2p": {"electrons_per_atom": 2.6, "centre_eV": -5.62, "lower_mark_eV": -10.4, "upper_mark_eV": -1.1}, "H 1s": {"electrons_per_atom": 0.6, "centre_eV": -6.27, "lower_mark_eV": -10.2, "upper_mark_eV": -2.9}, "O 2p": {"electrons_per_atom": 4.5, "centre_eV": -4.26, "lower_mark_eV": -8.4, "upper_mark_eV": -0.3}, "N 2p": {"electrons_per_atom": 3.3, "centre_eV": -4.09, "lower_mark_eV": -8.5, "upper_mark_eV": -0.5}, "Br 4p": {"electrons_per_atom": 4.9, "centre_eV": -2.66, "lower_mark_eV": -6.0, "upper_mark_eV": -1.2}, "F 2p": {"electrons_per_atom": 5.2, "centre_eV": -6.42, "lower_mark_eV": -9.7, "upper_mark_eV": -3.7}}, "shares_within_0.3_eV_of_the_valence_band_top_percent": {"C 2p": 35, "N 2p": 31, "O 2p": 17, "Br 4p": 7, "F 2p": 3, "the rest": 7}, "shares_within_0.3_eV_of_the_conduction_band_bottom_percent": {"N 2p": 49, "C 2p": 48, "the rest": 2}, "shares_of_the_highest_filled_state_percent": {"C 2p": 42, "O 2p": 32, "N 2p": 18, "Br 4p": 4, "F 2p": 3, "the rest": 2}, "shares_of_the_lowest_empty_state_percent": {"C 2p": 48, "N 2p": 48, "the rest": 3}}, "structure": {"cell": {"a": 8.203, "b": 8.2, "c": 9.772, "alpha": 104.92, "beta": 102.56, "gamma": 101.01}, "sites": [["C", "2i", 0.0118, 0.2703, 0.2056], ["C", "2i", 0.0718, 0.4018, 0.3398], ["C", "2i", 0.0907, 0.1325, 0.1852], ["C", "2i", 0.1876, 0.1781, 0.7614], ["C", "2i", 0.197, 0.3116, 0.8852], ["C", "2i", 0.2091, 0.3936, 0.4479], ["C", "2i", 0.2237, 0.1319, 0.3013], ["C", "2i", 0.3127, 0.0854, 0.7633], ["C", "2i", 0.3302, 0.3622, 0.0165], ["C", "2i", 0.3324, 0.5068, 0.1393], ["C", "2i", 0.4475, 0.135, 0.8917], ["C", "2i", 0.456, 0.2687, 0.0149], ["H", "2i", 0.0159, 0.512, 0.3608], ["H", "2i", 0.094, 0.7287, 0.8823], ["H", "2i", 0.231, 0.5746, 0.1242], ["H", "2i", 0.2633, 0.496, 0.5535], ["H", "2i", 0.284, 0.0243, 0.2889], ["H", "2i", 0.4605, 0.2766, 0.5526], ["O", "2i", 0.4317, 0.6964, 0.3621], ["N", "2i", 0.0471, 0.9898, 0.0556], ["N", "2i", 0.2834, 0.2611, 0.4288], ["N", "2i", 0.4515, 0.5558, 0.2622], ["Br", "2i", 0.3065, 0.9067, 0.5976], ["F", "2i", 0.0561, 0.1397, 0.6412], ["F", "2i", 0.0716, 0.3954, 0.8771], ["F", "2i", 0.4071, 0.6917, 0.8684], ["F", "2i", 0.4238, 0.943, 0.102]], "relaxed_in": "r²SCAN+rVV10", "starting_structure": "a measured one from the Crystallography Open Database"}, "ground_state": {"method": "r²SCAN+rVV10", "program": "our DFT code", "energy_above_hull_meV_per_atom": 413, "magnetic_order": "none"}, "notes_on_the_results": {"notes": ["What a shell has below the lowest energy that is counted, as in the 2s bands of N, O and F, is left out, so its count can be short. That limit may run through a band here, so the marks and centres of C 2p and H 1s may depend on it."]}, "run_times": {"this_property": ["Our DFT code, r²SCAN+rVV10 single point with density of states (54 atoms, 48 k-points, 336-point k-mesh for the density of states): 1.8 min on 16 vCPUs (AMD EPYC)."]}}